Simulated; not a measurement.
{"formula": "CaLa8Ir4", "space_group": "C2/m", "property": "plasma frequency and Fermi velocity", "method": {"name": "r²SCAN", "program": "The DFT code and BoltzTraP2 26.3.1", "known_error": "In our tests on 28 metals, its plasma frequencies missed the measured ones by 13% in the median and were mostly too high, most of all in the magnets Fe and FeSn, at 1.7 and 2.6 times the measured."}, "notes": ["BoltzTraP2 interpolated the bands from 2503 irreducible k-points. The sums over the Fermi surface are at 300 K, without spin–orbit coupling. The plasma frequency is Drude's, unscreened. All electrons are taken to have one mean free path λ, which isn't calculated. Correlations that make electrons heavier are left out."], "values": {"plasma_frequency_eV": 1.88, "rms_fermi_velocity_1e5_m_per_s": 2.48, "resistivity_times_mean_free_path_1e-16_ohm_m2": 37.4, "lowest_plasma_frequency_eV": 1.68, "highest_plasma_frequency_eV": 2.08, "resistivity_times_mean_free_path_along_best_axis_1e-16_ohm_m2": 32.2, "resistivity_times_mean_free_path_along_worst_axis_1e-16_ohm_m2": 43.1}, "structure": {"cell": {"a": 20.58, "b": 4.271, "c": 13.97, "beta": 131.81}, "sites": [["Ca", "2a", 0, 0, 0], ["La", "4i", 0.0429, 0, 0.7387], ["La", "4i", 0.288, 0, 0.9279], ["La", "4i", 0.3353, 0, 0.6533], ["La", "4i", 0.3642, 0, 0.4093], ["Ir", "4i", 0.1451, 0, 0.4639], ["Ir", "4i", 0.3375, 0, 0.1781]], "relaxed_in": "r²SCAN", "starting_structure": "a calculated one from the Alexandria database"}, "ground_state": {"method": "r²SCAN", "program": "dft", "energy_above_hull_meV_per_atom": 8, "magnetic_order": "none"}, "notes_on_the_results": {"notes": ["The plasma frequency is 2.08 eV at 17° from c, 1.84 along b and 1.68 at 17° from the normal to the bc plane, with a root mean square of 1.88. On their own k-mesh, these sums have 0.77 states per eV and atom at the Fermi level.", "The resistivity times λ is 32.2 × 10⁻¹⁶ Ω m² at 19° from c, 38.6 along b and 43.1 at 19° from the normal to the bc plane, with a harmonic mean of 37.4."]}, "run_times": {"this_property": ["r²SCAN single point with band energies, 11 runs (13 atoms, 120 k-points): from 25 s (bands at 60 k-points) to 85 s (bands at 834 k-points) on 16 vCPUs (AMD EPYC), summing to 11 min.", "BoltzTraP2, band interpolation and Boltzmann transport, 5 runs (13 atoms): from 3 s (9 bands, 60 irreducible k-points) to 39 s (10 bands, 2,503 irreducible k-points) on 4 vCPUs (AMD EPYC), summing to 53 s.", "Together these used 2.9 vCPU-hours."]}}